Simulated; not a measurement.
{"formula": "Li2BaAs2", "space_group": "I4/mmm", "property": "effective masses", "method": {"name": "r²SCAN without spin–orbit coupling or phonons, as the bare bands' conductivity masses, averaged over each edge's carriers at 300 K", "program": "The DFT code and BoltzTraP2 26.3.1", "known_error": "In our tests against HSE06 with spin–orbit coupling, r²SCAN's mean masses were 8% off for the electrons of 12 semiconductors and 13% off for the holes of nine, which were mostly too light."}, "notes": ["A carrier's mass is the harmonic mean over directions.", "The distance to the next band is the least at one k-point, among the states within 0.1 eV of the edge.", "Coordinates of k are in the reciprocal axes of the conventional cell."], "caution": "The crystal's structure or ground state is in some doubt; see the notes after the results.", "values": {"electron_mass_mₑ": 0.43, "electron_masses_by_direction_mₑ": {"in the ab plane": 0.8, "along c": 0.23}, "electron_density_of_states_mass_mₑ": 0.78, "effective_density_of_conduction_states_at_300_K_per_cm3": 1.7e+19, "conduction_bottom_at": "zone-boundary point k = (0.5, 0.5, 0.5)", "distance_to_the_next_conduction_band_eV": 3.95, "hole_mass_mₑ": 0.47, "hole_masses_by_direction_mₑ": {"in the ab plane": 0.52, "along c": 0.4}, "hole_density_of_states_mass_mₑ": 1.6, "effective_density_of_valence_states_at_300_K_per_cm3": 5e+19, "valence_top_at": "near k = (0.24, 0, 1)", "distance_to_the_next_valence_band_eV": 0.0}, "structure": {"cell": {"a": 4.547, "c": 10.667}, "sites": [["Li", "4d", 0, 0.5, 0.25], ["Ba", "2a", 0, 0, 0], ["As", "4e", 0, 0, 0.3815]], "relaxed_in": "r²SCAN", "starting_structure": "a calculated one from the Open Quantum Materials Database"}, "ground_state": {"method": "r²SCAN", "program": "dft", "energy_above_hull_meV_per_atom": 0, "magnetic_order": "none"}, "notes_on_the_results": {"notes": ["The remaining notes are on the crystal's structure and ground state.", "In r²SCAN, a gap as narrow as this crystal's is often half the real one, or less."]}, "run_times": {"this_property": ["r²SCAN single point with band energies, 7 runs (5 atoms, 200 k-points): from 4 s (bands at 1 k-point) to 21 s (bands at 60 k-points) on 4 vCPUs (Intel Xeon), summing to 88 s.", "BoltzTraP2, band interpolation and Boltzmann transport (5 atoms, 4 bands, 767 irreducible k-points): 44 s on 4 vCPUs (AMD EPYC).", "Together these used 8.8 vCPU-minutes."]}}